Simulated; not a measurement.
{"title": "P in place of Si, by its depth in Si(001)-2×1, strained by +3.0% in its plane", "sort": "surface segregation", "process": "epitaxy on Si from the vapour, or its doping, pretreatment or contamination", "equation": "P (deep) + Si (shallow) → P (shallow) + Si (deep)", "surface": "Si(001)-2×1, strained by +3.0% in its plane: rows of dimers, eight to a cell. It is clean.", "series": [{"series": "surface segregation, as the strain changes (dopant: P; crystal: Si; face: (001)-2×1; cover: none)", "what_changes": "the strain", "here": "strained by +3.0% in its plane"}, {"series": "surface segregation, as the dopant changes (crystal: Si; face: (001)-2×1; cover: none; strain: strained by +3.0% in its plane)", "what_changes": "the dopant", "here": "P"}, {"series": "surface segregation, as the cover changes (dopant: P; crystal: Si; face: (001)-2×1; strain: strained by +3.0% in its plane)", "what_changes": "the cover", "here": "none"}], "method": {"slab": "The slab has 14 atomic layers, and was built, before its strain, at the bulk's r²SCAN+rVV10 lattice constants. Its lowest two layers are held, as is the underside's ending of H. The top's reconstruction and cover were chosen, and weren't tested against others. The dopant was relaxed from the lattice's sites. No other form, such as an interstitial, was searched for. For this record DFT relaxed all but the 64 held atoms of the slab's 256 (Si₂₂₃PH₃₂), in a periodic cell of 15.84 by 15.84 Å at 90° (2.51 nm²) that is 30 Å high. Any DFT that went into making the slab beforehand, as for its lattice constants, was done in our DFT code, another plane-wave PAW code.", "dft": "Plane-wave PAW DFT in VASP 6.6.1, with a cutoff of 500 eV, the single k-point (0.25, 0.25), Gaussian smearing of 0.02 eV and a dipole correction. The PAW datasets are VASP's H_GW, P_h and Si, whose projectors are applied in real space on slabs. Structures were converged on r²SCAN+rVV10's own forces, to 0.03 eV/Å unless a doubt says otherwise, by our optimiser, in which a learned potential only chooses the next point. Each energy is then a single point from a fresh start, with its total moment held at a whole number. Where a closed shell on a slab had orbitals that polarise easily, or a narrow gap, a start with opposed moments was tried too, and a triplet if that won, if the gap was narrow or, in r²SCAN+rVV10, if one atom had filled and empty levels close together. A molecule with a small gap was tried at other total moments. Other methods began from r²SCAN+rVV10's moments, and on a slab kept an open shell's total. The lowest state is given, and that search can miss a lower one. The values in HSE06-D3(BJ), rev-vdW-DF2 and RPBE are such single points on r²SCAN+rVV10's structures, and not those methods' own minima or saddles. RPBE has no dispersion term, so can put a state that dispersion binds, as it does a large adsorbed molecule, far too high. Short launches in RPBE start each run, seed its spins, and print the charges of r²SCAN+rVV10's orbitals, which they then hold still. Their energies and forces, of which VASP can warn, aren't used.", "search": "Each slab was relaxed by DFT from the built lattice, with no search for rebuilt forms, so a lower form may exist."}, "known_errors": ["This sort of step missed our check against measurements. Against 6 measured segregation enthalpies on Si(001) and Ge(001), r²SCAN+rVV10 was off by 0.29 eV on average (53% of their mean size), and too low in 4. On the same structures the error was 0.30 eV (53%) in HSE06-D3(BJ), 0.26 eV (47%) in rev-vdW-DF2, 0.28 eV (51%) in RPBE. Of 9 differences over 0.3 eV between those cases, r²SCAN+rVV10 had the right sign in 8, and was off by 0.39 eV (72%) on average. The references are all one laboratory's, from growth that may not have reached equilibrium, and no compound was checked. These checks, and any counts of repeated searches, are from calculations in our DFT code, another code. On our DFT code's structures for 81 cases, VASP's barriers and energies differed from that code's by a mean 0.016 eV in r²SCAN+rVV10 (1.4% of their mean size), by 0.009 eV or less in HSE06-D3(BJ) and RPBE (under 1%), and by 0.031 eV in rev-vdW-DF2 (3%). In the 38 quickest of 64 cases that were repeated whole, r²SCAN+rVV10's values differed by a median 0.013 eV (1%). But three of those searches ended with another path or site, and had values up to fourfold, or 1.5 eV, apart.", "In our DFT code, a finer k-mesh moved barriers and reaction energies by under 0.01 eV on average (under 1%), and by 0.17 eV at most.", "Segregation energies can depend more on the k-mesh than that average, where the dopant gives a carrier. A dopant can also give its carrier to the surface's own states, and its energy then needn't have levelled off by the deep reference's layer. Those tests were in our DFT code.", "Energies are electronic ones, extrapolated to no smearing, with no zero-point, thermal or entropy terms and no spin–orbit coupling. They hold for this slab and coverage, and the slab's size wasn't varied for this case."], "doubts": ["Some of these results are doubtful; see the notes after them."], "values": [{"quantity": "segregation energy to the top atomic layer", "definition": "The neutral slab's energy with the P atom there, less that with it in the ninth atomic layer, so it's negative where the shallower site is favoured. There is one P atom to 251 Å² of the face, so neither state is the dilute bulk's. A state whose carrier was spread out was also relaxed from the structure and moments of one in which it's trapped.", "eV": {"r²SCAN+rVV10": -1.12, "HSE06-D3(BJ)": null, "rev-vdW-DF2": -0.9, "RPBE": -0.96}, "agreement": "The slab's 2 methods with dispersion agree on the sign, and span 0.22 eV, or 20% of r²SCAN+rVV10's value. RPBE, without dispersion, has the same sign as r²SCAN+rVV10."}, {"quantity": "segregation energy to the second atomic layer", "definition": "As for the value before, at this site.", "eV": {"r²SCAN+rVV10": -0.37, "HSE06-D3(BJ)": null, "rev-vdW-DF2": -0.36, "RPBE": -0.39}, "agreement": "The slab's 2 methods with dispersion agree on the sign, and span 0.01 eV, or 3% of r²SCAN+rVV10's value. RPBE, without dispersion, has the same sign as r²SCAN+rVV10."}, {"quantity": "segregation energy to the third atomic layer (between the dimer rows)", "definition": "As for the value before, at this site.", "eV": {"r²SCAN+rVV10": 0.02, "HSE06-D3(BJ)": null, "rev-vdW-DF2": -0.08, "RPBE": -0.11}, "agreement": "The slab's 2 methods with dispersion lie on both sides of zero, and span 0.10 eV."}, {"quantity": "segregation energy to the third atomic layer (under a dimer row)", "definition": "As for the value before, at this site.", "eV": {"r²SCAN+rVV10": -0.52, "HSE06-D3(BJ)": null, "rev-vdW-DF2": -0.46, "RPBE": -0.48}, "agreement": "The slab's 2 methods with dispersion agree on the sign, and span 0.06 eV, or 12% of r²SCAN+rVV10's value. RPBE, without dispersion, has the same sign as r²SCAN+rVV10."}, {"quantity": "segregation energy to the fourth atomic layer (between the dimer rows)", "definition": "As for the value before, at this site.", "eV": {"r²SCAN+rVV10": -0.03, "HSE06-D3(BJ)": null, "rev-vdW-DF2": -0.05, "RPBE": -0.08}, "agreement": "The slab's 2 methods with dispersion agree on the sign, and span 0.02 eV."}, {"quantity": "segregation energy to the fourth atomic layer (under a dimer row)", "definition": "As for the value before, at this site.", "eV": {"r²SCAN+rVV10": -0.59, "HSE06-D3(BJ)": null, "rev-vdW-DF2": -0.45, "RPBE": -0.45}, "agreement": "The slab's 2 methods with dispersion agree on the sign, and span 0.14 eV, or 24% of r²SCAN+rVV10's value. RPBE, without dispersion, has the same sign as r²SCAN+rVV10."}, {"quantity": "segregation energy to the sixth atomic layer", "definition": "As for the value before, at this site.", "eV": {"r²SCAN+rVV10": -0.14, "HSE06-D3(BJ)": null, "rev-vdW-DF2": -0.13, "RPBE": -0.14}, "agreement": "The slab's 2 methods with dispersion agree on the sign, and span 0.01 eV, or 7% of r²SCAN+rVV10's value. RPBE, without dispersion, has the same sign as r²SCAN+rVV10."}], "notes": ["HSE06-D3(BJ) gave no energy for the state “P in the ninth atomic layer”. Its calculation crashed, or ran out of time or memory.", "HSE06-D3(BJ)'s values, and any that build on them, are less sure for the state “P in the third atomic layer (between the dimer rows)”, the state “P in the fourth atomic layer (between the dimer rows)” and the state “P in the sixth atomic layer”, where r²SCAN+rVV10's gap is under 0.3 eV, since exact exchange on so few k-points can open a false gap.", "HSE06-D3(BJ)'s exact exchange is on VASP's coarser grid (PRECFOCK = Fast). "], "states": {"about": "All of these are r²SCAN+rVV10's, unless a key names another method. An atom's number is its place in the cell, and a bonded neighbour is any atom within about 1.3 times the sum of the covalent radii, which at a saddle can be a mere contact. An atom's moment is that within its Voronoi cell. A slab's gap and edges are those of the whole thin slab at its k-points, surface states and underside included, so they aren't the material's own. Those points omit Γ, so they can overstate even the slab's gap, and serve only to compare states. The dipole is the whole cell's, and is positive where its positive end is on top. Bader's charges are left out where their basins were doubtful, and on a slab with covalent bonds between like atoms, where their signs can mislead. Hirshfeld's are on another scale, and are usually several times smaller. ", "each": [{"state": "P in the top atomic layer", "formula": "Si₂₂₃PH₃₂", "forms_relaxed_by_dft": 2, "bonded_neighbours_Å": {"P11": "Si12 2.29, Si27 2.34, Si23 2.34"}, "hirshfeld_charges_e": {"P11": -0.1}, "moments_muB": {"cell": 1.0, "Si12": 0.61, "Si13": 0.5, "Si14": -0.41, "Si1": -0.11}, "gap_eV": {"r²SCAN+rVV10": 0.39, "HSE06-D3(BJ)": 0.61}, "band_edges_from_the_vacuum_eV": {"r²SCAN+rVV10": {"highest_filled": -5.13, "lowest_empty": -4.73}, "HSE06-D3(BJ)": {"highest_filled": -5.19, "lowest_empty": -4.58}}, "dipole_e_Å": -0.28, "positions_Å": "P11 8.60 7.92 24.06; Si12 10.89 7.91 23.92; Si23 8.10 5.98 22.86; Si27 8.10 9.85 22.86"}, {"state": "P in the second atomic layer", "formula": "Si₂₂₃PH₃₂", "forms_relaxed_by_dft": 5, "bonded_neighbours_Å": {"P23": "Si7 2.31, Si39 2.33, Si38 2.40, Si11 2.42"}, "hirshfeld_charges_e": {"P23": -0.02}, "moments_muB": {"cell": 1.0, "Si9": 0.5, "Si10": -0.41, "Si12": 0.26, "Si7": 0.16}, "gap_eV": {"r²SCAN+rVV10": 0.35, "HSE06-D3(BJ)": 0.49}, "band_edges_from_the_vacuum_eV": {"r²SCAN+rVV10": {"highest_filled": -5.13, "lowest_empty": -4.77}, "HSE06-D3(BJ)": {"highest_filled": -5.12, "lowest_empty": -4.64}}, "dipole_e_Å": -0.33, "positions_Å": "Si7 8.94 3.92 23.43; Si11 8.60 7.83 24.26; P23 8.10 5.98 22.78; Si38 5.98 5.91 21.65; Si39 9.92 5.97 21.34"}, {"state": "P in the third atomic layer (between the dimer rows)", "formula": "Si₂₂₃PH₃₂", "forms_relaxed_by_dft": 2, "bonded_neighbours_Å": {"P38": "Si58 2.39, Si54 2.40, Si22 2.41, Si23 2.42"}, "hirshfeld_charges_e": {"P38": 0.0}, "moments_muB": {"cell": 1.0, "Si5": 0.19, "Si10": 0.19, "Si13": 0.17, "Si2": 0.17}, "gap_eV": {"r²SCAN+rVV10": 0.26, "HSE06-D3(BJ)": 0.37}, "band_edges_from_the_vacuum_eV": {"r²SCAN+rVV10": {"highest_filled": -5.02, "lowest_empty": -4.76}, "HSE06-D3(BJ)": {"highest_filled": -4.97, "lowest_empty": -4.6}}, "dipole_e_Å": -0.44, "positions_Å": "Si22 3.82 5.85 22.85; Si23 8.02 5.99 22.85; P38 5.91 5.94 21.66; Si54 5.94 3.96 20.32; Si58 5.91 7.92 20.32"}, {"state": "P in the third atomic layer (under a dimer row)", "formula": "Si₂₂₃PH₃₂", "forms_relaxed_by_dft": 2, "bonded_neighbours_Å": {"P39": "Si59 2.31, Si55 2.31, Si23 2.35, Si24 2.35"}, "hirshfeld_charges_e": {"P39": -0.01}, "moments_muB": {"cell": 1.0, "Si5": 0.5, "Si6": -0.41, "Si11": 0.17, "Si3": 0.16}, "gap_eV": {"r²SCAN+rVV10": 0.32, "HSE06-D3(BJ)": 0.43}, "band_edges_from_the_vacuum_eV": {"r²SCAN+rVV10": {"highest_filled": -5.08, "lowest_empty": -4.77}, "HSE06-D3(BJ)": {"highest_filled": -5.05, "lowest_empty": -4.62}}, "dipole_e_Å": -0.37, "positions_Å": "Si23 8.12 5.87 22.81; Si24 11.68 6.02 22.81; P39 9.90 5.94 21.29; Si55 9.89 3.96 20.09; Si59 9.91 7.92 20.08"}, {"state": "P in the fourth atomic layer (between the dimer rows)", "formula": "Si₂₂₃PH₃₂", "forms_relaxed_by_dft": 2, "bonded_neighbours_Å": {"P58": "Si75 2.39, Si42 2.40, Si38 2.40, Si74 2.40"}, "hirshfeld_charges_e": {"P58": 0.0}, "moments_muB": {"cell": 1.0, "Si4": 0.49, "Si3": -0.37, "Si6": 0.17, "Si9": 0.17}, "gap_eV": {"r²SCAN+rVV10": 0.18, "HSE06-D3(BJ)": 0.25}, "band_edges_from_the_vacuum_eV": {"r²SCAN+rVV10": {"highest_filled": -5.02, "lowest_empty": -4.84}, "HSE06-D3(BJ)": {"highest_filled": -4.95, "lowest_empty": -4.7}}, "dipole_e_Å": -0.5, "positions_Å": "Si38 5.91 5.95 21.68; Si42 5.91 9.88 21.68; P58 5.95 7.92 20.30; Si74 4.02 7.92 18.87; Si75 7.88 7.92 18.88"}, {"state": "P in the fourth atomic layer (under a dimer row)", "formula": "Si₂₂₃PH₃₂", "forms_relaxed_by_dft": 2, "bonded_neighbours_Å": {"P59": "Si76 2.34, Si75 2.34, Si43 2.37, Si39 2.37"}, "hirshfeld_charges_e": {"P59": -0.02}, "moments_muB": {"cell": 1.0, "Si2": 0.46, "Si1": -0.42, "Si13": 0.39, "Si14": -0.36}, "gap_eV": {"r²SCAN+rVV10": 0.31, "HSE06-D3(BJ)": 0.42}, "band_edges_from_the_vacuum_eV": {"r²SCAN+rVV10": {"highest_filled": -5.01, "lowest_empty": -4.7}, "HSE06-D3(BJ)": {"highest_filled": -4.96, "lowest_empty": -4.54}}, "dipole_e_Å": -0.4, "positions_Å": "Si39 9.90 5.93 21.40; Si43 9.90 9.90 21.39; P59 9.92 7.92 20.10; Si75 7.91 7.92 18.89; Si76 11.91 7.91 18.89"}, {"state": "P in the sixth atomic layer", "formula": "Si₂₂₃PH₃₂", "forms_relaxed_by_dft": 2, "bonded_neighbours_Å": {"P87": "Si102 2.36, Si75 2.37, Si71 2.37, Si103 2.39"}, "hirshfeld_charges_e": {"P87": 0.0}, "moments_muB": {"cell": 1.0, "Si2": 0.49, "Si1": -0.38, "Si3": 0.17, "Si8": 0.17}, "gap_eV": {"r²SCAN+rVV10": 0.2, "HSE06-D3(BJ)": 0.26}, "band_edges_from_the_vacuum_eV": {"r²SCAN+rVV10": {"highest_filled": -5.03, "lowest_empty": -4.82}, "HSE06-D3(BJ)": {"highest_filled": -4.95, "lowest_empty": -4.69}}, "dipole_e_Å": -0.68, "positions_Å": "Si71 7.86 3.98 18.88; Si75 7.90 7.91 18.88; P87 7.88 5.94 17.55; Si102 5.95 5.94 16.20; Si103 9.89 5.94 16.26"}, {"state": "P in the ninth atomic layer", "formula": "Si₂₂₃PH₃₂", "forms_relaxed_by_dft": 3, "bonded_neighbours_Å": {"P139": "Si122 2.37, Si151 2.37, Si155 2.37, Si123 2.38"}, "hirshfeld_charges_e": {"P139": 0.0}, "moments_muB": {"cell": 1.0, "Si2": 0.49, "Si1": -0.38, "Si3": 0.17, "Si16": 0.17}, "gap_eV": {"r²SCAN+rVV10": 0.18}, "band_edges_from_the_vacuum_eV": {"r²SCAN+rVV10": {"highest_filled": -5.02, "lowest_empty": -4.84}}, "dipole_e_Å": -1.01, "positions_Å": "Si122 5.94 7.92 14.88; Si123 9.89 7.92 14.93; P139 7.92 7.92 13.57; Si151 7.92 5.94 12.25; Si155 7.92 9.89 12.25"}]}, "notes_on_the_results": {"doubts": ["In at least one state a bare dimer is flat, with opposed spins, where the clean face's are buckled. ", "In the deep reference an unpaired carrier is trapped on Si2, 13.9 Å from the dopant. So that is no neutral dopant in the bulk, and each value depends on the reference's depth, through the two charges' attraction."]}, "run_times": ["r²SCAN+rVV10 relaxation in VASP, with the learned potential PET-MAD choosing the steps, 20 runs (256 atoms): 3,938 to 36,135 s each on 32 vCPUs (AMD EPYC, Intel Xeon).", "r²SCAN+rVV10 single point in VASP, after a rough start in RPBE, 20 runs (256 atoms): 2,200 to 12,821 s each on 32 vCPUs (AMD EPYC, Intel Xeon).", "rev-vdW-DF2 single point in VASP, after a rough start in RPBE, 8 runs (256 atoms): 915 to 3,347 s each on 32 vCPUs (AMD EPYC, Intel Xeon).", "RPBE single point in VASP, after a rough start in RPBE, 8 runs (256 atoms): 694 to 3,617 s each on 32 vCPUs (AMD EPYC, Intel Xeon).", "HSE06-D3(BJ) single point in VASP, after a rough start in RPBE, 7 runs (256 atoms): 13,776 to 42,764 s each on 32 vCPUs (AMD EPYC, Intel Xeon).", "a single point in VASP, with no result as it passed its time limit, 3 runs: 54,004 s each on 32 vCPUs (AMD EPYC, Intel Xeon)."]}